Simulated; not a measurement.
{"series": "Wurtzites with 8 La on cation sites, in a cell of 48 formula units, as a film at -1% strain", "what_changes": "the host", "about": "These values are gathered from the members' own records, and the series may have further members that aren't given here. A pair of members is compared in the methods that have both. The methods disagree on it if two put it in opposite orders, each by more than any stated margin, and it's otherwise too close to tell if one is within that margin. Signs are counted likewise. A percentage is null where the mean size is within the margin. Agreement between methods doesn't show that they're right.", "quantities": [{"quantity": "the wurtzite phase's gap, in eV", "methods_and_checks": ["DFT, from structures that the learned potential PET-MAD proposed. Each semilocal functional has its own relaxations, and any other method is a single point on those of r²SCAN+rVV10. A film is a bulk cell, strained from its own composition's stress-free wurtzite phase. The gap counts a defect's level. The nearest checks against measurements follow. The HSE06 gap, against AlScN, AlBN, AlYN and ZnMgO films: 12% off on 13 values (mark 10%); the changes are 39% off; 7 of 8 go the right way. This missed our marks."], "members": [{"member": "AlN", "r²SCAN+rVV10": 2.82, "r²SCAN": 2.85, "PBEsol": 2.26, "LDA": 2.36, "HSE06": 3.63}, {"member": "GaN", "r²SCAN+rVV10": 1.66, "r²SCAN": 1.67, "PBEsol": 1.24, "LDA": 1.38, "HSE06": 2.54}, {"member": "Al0.75Sc0.25N", "r²SCAN+rVV10": 2.51, "r²SCAN": 2.54, "PBEsol": 2.07, "LDA": 2.11, "HSE06": 3.28}, {"member": "Al0.67Sc0.33N", "r²SCAN+rVV10": 2.51, "r²SCAN": 2.53, "PBEsol": 2.12, "LDA": 2.14, "HSE06": 3.28}], "agreement": {"margin": 0.03, "all methods": {"on_each_member's_sign": {"agree": 4, "disagree": 0}, "on_each_pair's_order": {"agree": 5, "disagree": 0, "too_close_to_tell": 1}}, "r²SCAN against r²SCAN+rVV10": {"on_each_member's_sign": {"agree": 4, "disagree": 0}, "on_each_pair's_order": {"agree": 5, "disagree": 0, "too_close_to_tell": 1}, "mean_difference": 0.0225, "mean_absolute_difference_as_percent_of_the_mean_size": 0.9, "mean_absolute_difference_in_changes_between_members_as_percent_of_their_mean_size": 2.0}, "PBEsol against r²SCAN+rVV10": {"on_each_member's_sign": {"agree": 4, "disagree": 0}, "on_each_pair's_order": {"agree": 5, "disagree": 0, "too_close_to_tell": 1}, "mean_difference": -0.452, "mean_absolute_difference_as_percent_of_the_mean_size": 19.1, "mean_absolute_difference_in_changes_between_members_as_percent_of_their_mean_size": 15.2}, "LDA against r²SCAN+rVV10": {"on_each_member's_sign": {"agree": 4, "disagree": 0}, "on_each_pair's_order": {"agree": 5, "disagree": 0, "too_close_to_tell": 1}, "mean_difference": -0.377, "mean_absolute_difference_as_percent_of_the_mean_size": 15.9, "mean_absolute_difference_in_changes_between_members_as_percent_of_their_mean_size": 16.4}, "HSE06 against r²SCAN+rVV10": {"on_each_member's_sign": {"agree": 4, "disagree": 0}, "on_each_pair's_order": {"agree": 5, "disagree": 0, "too_close_to_tell": 1}, "mean_difference": 0.808, "mean_absolute_difference_as_percent_of_the_mean_size": 34.0, "mean_absolute_difference_in_changes_between_members_as_percent_of_their_mean_size": 10.6}}}, {"quantity": "the barrier to uniform reversal by the layered hexagonal structure, in meV per formula unit", "methods_and_checks": ["DFT, from structures that the learned potential PET-MAD proposed. Each semilocal functional has its own relaxations, and any other method is a single point on those of r²SCAN+rVV10. A film is a bulk cell, strained from its own composition's stress-free wurtzite phase. A barrier is its top over the starting state, so it leaves out the larger climb from any lower structure on the way. Barriers have no measured values. The nearest checks against measurements follow, for r²SCAN+rVV10. The steepest slope of a uniform reversal's energy against its polarisation, in stress-free cells, against alloy films' coercive fields: 4.0 times as large on 9 values (mark 50%). This missed our marks. In clamped AlScN it's 6 times. Films switch by nuclei and moving walls. That slope's relative changes, against those of coercive fields: the changes are 39% off; 12 of 14 go the right way. This met our marks."], "members": [{"member": "AlN", "r²SCAN+rVV10": 468.1, "r²SCAN": 458.9, "PBEsol": 444.1, "LDA": 459.2, "HSE06": 463.4}, {"member": "GaN", "r²SCAN+rVV10": 467.2, "r²SCAN": 448.8, "PBEsol": 442.9, "LDA": 467.1, "HSE06": 458.4}, {"member": "Al0.75Sc0.25N", "r²SCAN+rVV10": 349.2, "r²SCAN": 345.4, "PBEsol": 316.4, "LDA": 322.6, "HSE06": 348.1}, {"member": "Al0.67Sc0.33N", "r²SCAN+rVV10": 295.1, "r²SCAN": 298.0, "PBEsol": 257.4, "LDA": 257.7, "HSE06": 298.1}], "agreement": {"margin": 2.0, "all methods": {"on_each_member's_sign": {"agree": 4, "disagree": 0}, "on_each_pair's_order": {"agree": 5, "disagree": 1}}, "r²SCAN against r²SCAN+rVV10": {"on_each_member's_sign": {"agree": 4, "disagree": 0}, "on_each_pair's_order": {"agree": 5, "disagree": 0, "too_close_to_tell": 1}, "mean_difference": -7.13, "mean_absolute_difference_as_percent_of_the_mean_size": 2.2, "mean_absolute_difference_in_changes_between_members_as_percent_of_their_mean_size": 10.9}, "PBEsol against r²SCAN+rVV10": {"on_each_member's_sign": {"agree": 4, "disagree": 0}, "on_each_pair's_order": {"agree": 5, "disagree": 0, "too_close_to_tell": 1}, "mean_difference": -29.7, "mean_absolute_difference_as_percent_of_the_mean_size": 7.5, "mean_absolute_difference_in_changes_between_members_as_percent_of_their_mean_size": 7.8}, "LDA against r²SCAN+rVV10": {"on_each_member's_sign": {"agree": 4, "disagree": 0}, "on_each_pair's_order": {"agree": 5, "disagree": 0, "too_close_to_tell": 1}, "mean_difference": -18.2, "mean_absolute_difference_as_percent_of_the_mean_size": 4.6, "mean_absolute_difference_in_changes_between_members_as_percent_of_their_mean_size": 20.3}, "HSE06 against r²SCAN+rVV10": {"on_each_member's_sign": {"agree": 4, "disagree": 0}, "on_each_pair's_order": {"agree": 5, "disagree": 0, "too_close_to_tell": 1}, "mean_difference": -2.9, "mean_absolute_difference_as_percent_of_the_mean_size": 1.1, "mean_absolute_difference_in_changes_between_members_as_percent_of_their_mean_size": 6.1}}}, {"quantity": "the barrier on the lowest free path found, in meV per formula unit", "methods_and_checks": ["DFT, from structures that the learned potential PET-MAD proposed. Each semilocal functional has its own relaxations, and any other method is a single point on those of r²SCAN+rVV10. A film is a bulk cell, strained from its own composition's stress-free wurtzite phase. A barrier is its top over the starting state, so it leaves out the larger climb from any lower structure on the way. On a free path the rows of atoms needn't reverse in step, so its barrier depends on the cell's size. The main method is r²SCAN+rVV10. The other methods have only the saddle that is highest in the main one. Barriers have no measured values. The nearest checks against measurements follow, for r²SCAN+rVV10. The steepest slope of a uniform reversal's energy against its polarisation, in stress-free cells, against alloy films' coercive fields: 4.0 times as large on 9 values (mark 50%). This missed our marks. In clamped AlScN it's 6 times. Films switch by nuclei and moving walls. That slope's relative changes, against those of coercive fields: the changes are 39% off; 12 of 14 go the right way. This met our marks."], "members": [{"member": "AlN", "r²SCAN+rVV10": 48.8, "r²SCAN": 45.7, "PBEsol": 48.3, "LDA": 50.1, "HSE06": 46.0}, {"member": "GaN", "r²SCAN+rVV10": 78.5, "r²SCAN": 71.7, "PBEsol": 73.5, "LDA": 79.0, "HSE06": 70.0}, {"member": "Al0.75Sc0.25N", "note": "Its own record lists a doubt. In PET-MAD the free path passes through a structure 27 meV per formula unit below both polar states. The barrier that is given counts from the start, and the climb out of that structure is larger. The free path's top lies at 0.62 eV a cell in PET-MAD and 1.12 in r²SCAN+rVV10, where an atom has moved 0.18 Å from the path. So the search is a poor guide here, and it wasn't tested that this saddle still joins the two states.", "r²SCAN+rVV10": 23.5, "r²SCAN": 18.9, "PBEsol": 24.9, "LDA": 26.8, "HSE06": 18.0}, {"member": "Al0.67Sc0.33N", "r²SCAN+rVV10": 36.5, "r²SCAN": 33.4, "PBEsol": 33.1, "LDA": 35.3, "HSE06": 31.7}], "agreement": {"margin": 2.0, "all methods": {"on_each_member's_sign": {"agree": 4, "disagree": 0}, "on_each_pair's_order": {"agree": 6, "disagree": 0}}, "r²SCAN against r²SCAN+rVV10": {"on_each_member's_sign": {"agree": 4, "disagree": 0}, "on_each_pair's_order": {"agree": 6, "disagree": 0}, "mean_difference": -4.4, "mean_absolute_difference_as_percent_of_the_mean_size": 9.4, "mean_absolute_difference_in_changes_between_members_as_percent_of_their_mean_size": 7.1}, "PBEsol against r²SCAN+rVV10": {"on_each_member's_sign": {"agree": 4, "disagree": 0}, "on_each_pair's_order": {"agree": 6, "disagree": 0}, "mean_difference": -1.88, "mean_absolute_difference_as_percent_of_the_mean_size": 5.5, "mean_absolute_difference_in_changes_between_members_as_percent_of_their_mean_size": 12.5}, "LDA against r²SCAN+rVV10": {"on_each_member's_sign": {"agree": 4, "disagree": 0}, "on_each_pair's_order": {"agree": 6, "disagree": 0}, "mean_difference": 0.975, "mean_absolute_difference_as_percent_of_the_mean_size": 3.4, "mean_absolute_difference_in_changes_between_members_as_percent_of_their_mean_size": 8.1}, "HSE06 against r²SCAN+rVV10": {"on_each_member's_sign": {"agree": 4, "disagree": 0}, "on_each_pair's_order": {"agree": 6, "disagree": 0}, "mean_difference": -5.4, "mean_absolute_difference_as_percent_of_the_mean_size": 11.5, "mean_absolute_difference_in_changes_between_members_as_percent_of_their_mean_size": 10.0}}}, {"quantity": "the polarisation that reverses by the layered hexagonal structure, in μC/cm²", "methods_and_checks": ["DFT, from structures that the learned potential PET-MAD proposed. Each semilocal functional has its own relaxations, and any other method is a single point on those of r²SCAN+rVV10. A film is a bulk cell, strained from its own composition's stress-free wurtzite phase. The nearest checks against measurements follow, for r²SCAN+rVV10. The polarisation, against the remanent one of AlScN, AlBN, AlYN, AlGdN, GaScN and ZnMgO films: 7% off on 15 values (mark 10%); the changes are 37% off; 6 of 6 go the right way. This met our marks."], "members": [{"member": "AlN", "r²SCAN+rVV10": 126.7, "r²SCAN": 126.2, "PBEsol": 125.8, "LDA": 127.9}, {"member": "GaN", "r²SCAN+rVV10": 124.6, "r²SCAN": 123.7, "PBEsol": 124.1, "LDA": 126.7}, {"member": "Al0.75Sc0.25N", "r²SCAN+rVV10": 109.4, "r²SCAN": 109.2, "PBEsol": 108.1, "LDA": 109.6}, {"member": "Al0.67Sc0.33N", "r²SCAN+rVV10": 101.2, "r²SCAN": 101.2, "PBEsol": 99.8, "LDA": 100.9}], "agreement": {"margin": 0.3, "all methods": {"on_each_member's_sign": {"agree": 4, "disagree": 0}, "on_each_pair's_order": {"agree": 6, "disagree": 0}}, "r²SCAN against r²SCAN+rVV10": {"on_each_member's_sign": {"agree": 4, "disagree": 0}, "on_each_pair's_order": {"agree": 6, "disagree": 0}, "mean_difference": -0.4, "mean_absolute_difference_as_percent_of_the_mean_size": 0.3, "mean_absolute_difference_in_changes_between_members_as_percent_of_their_mean_size": 3.3}, "PBEsol against r²SCAN+rVV10": {"on_each_member's_sign": {"agree": 4, "disagree": 0}, "on_each_pair's_order": {"agree": 6, "disagree": 0}, "mean_difference": -1.03, "mean_absolute_difference_as_percent_of_the_mean_size": 0.9, "mean_absolute_difference_in_changes_between_members_as_percent_of_their_mean_size": 3.4}, "LDA against r²SCAN+rVV10": {"on_each_member's_sign": {"agree": 4, "disagree": 0}, "on_each_pair's_order": {"agree": 6, "disagree": 0}, "mean_difference": 0.8, "mean_absolute_difference_as_percent_of_the_mean_size": 0.8, "mean_absolute_difference_in_changes_between_members_as_percent_of_their_mean_size": 8.9}}}]}